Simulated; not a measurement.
{"formula": "Be2C", "space_group": "Fm-3m", "property": "relaxed structure and ground state", "method": {"name": "r²SCAN", "program": "VASP 6.6.1", "in_general": "The crystal is relaxed with density functional theory in VASP, a plane-wave PAW code, using r²SCAN, a meta-GGA functional, with spin. DFT starts from a learned potential's guess (PET-MAD or PET-OMat) where that lies near the starting structure, and from the starting structure too where the guess goes far. A few collinear magnetic orders are tried wherever a moment survives, and the relaxation keeps the starting symmetry unless such an order lowers it. All this is at 0 K, for perfectly ordered crystals, without zero-point energy, spin–orbit coupling, a Hubbard U or long-range dispersion forces. VASP gives the energies, forces and stresses, and our own optimiser moves the atoms and the cell, with the stress corrected for the finite cutoff."}, "values": {"volume_Å3_per_atom": 6.75, "density_g_per_cm3": 2.46, "formation_energy_eV_per_atom": -0.273, "cohesive_energy_eV_per_atom": 5.35, "band_gap_eV": 1.52, "least_direct_gap_eV": 4.61, "magnetic_order": "none"}, "structure": {"cell": {"a": 4.327}, "sites": [["Be", "8c", 0.25, 0.25, 0.25], ["C", "4a", 0, 0, 0]], "relaxed_in": "r²SCAN", "starting_structure": "a measured one from the Crystallography Open Database", "before_relaxation": {"space_group": "Fm-3m", "cell": {"a": 4.33}, "sites": [["Be", "8c", 0.25, 0.25, 0.25], ["C", "4a", 0, 0, 0]]}}, "measured": ["Measured at an unlisted temperature: a = 4.330 Å (Wyckoff, Crystal Structures, volume 1, 1963; COD 9009053). The relaxed volume is 0.2% smaller."], "notes_on_the_results": {"notes": ["Relaxed Be₂C: space group Fm-3m, 3 atoms in the primitive cell, 6.75 Å³ per atom, 2.46 g/cm³", "Neighbours: Be has 4 C at 1.87 Å [BeC₄ tetrahedron]. C has 8 Be at 1.87 Å [CBe₈ cube]. The shortest Be–Be distance is 2.16 Å.", "Formation energy: −0.273 eV per atom, from hcp Be (space group P6_3/mmc) and graphite (space group P6_3/mmc).", "Cohesive energy: 5.35 eV per atom, from free atoms. The elements' own are Be 3.80, C 7.61.", "Magnetism: no moments survive from a start with parallel spins.", "Band gap (r²SCAN): 1.52 eV, indirect, from Γ to X. The least direct gap is 4.61 eV, at Γ."]}, "run_times": {"this_calculation": ["VASP, r²SCAN single point, 2 runs (3 atoms): 8 s (10×10×10 k-mesh) and 10 s (6×6×6 k-mesh, spin-polarised, light settings) on 4 vCPUs (AMD EPYC).", "The learned potential PET-OMat, finite-difference Hessian to precondition DFT's relaxation (3 atoms): 12 s on 4 vCPUs (AMD EPYC).", "VASP, r²SCAN relaxation (3 atoms, 6×6×6 k-mesh, 1 step): 7 s on 4 vCPUs (AMD EPYC).", "VASP, r²SCAN single point with band energies (3 atoms, 432 k-points, bands at 142 k-points): 21 s on 4 vCPUs (AMD EPYC).", "Together these used 3.9 vCPU-minutes."]}}